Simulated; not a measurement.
{"formula": "Hf2NiGe2", "space_group": "C2/m", "property": "orbital make-up of the electronic states", "method": {"name": "r²SCAN, with Löwdin's projections of the states", "program": "our DFT code", "known_error": "In our tests on 61 crystals, our DFT code and VASP agreed within 0.05 eV on a centre and 1 point on a share nine times in ten, but another choice of orbitals often changes a share by 10 to 60% of itself, and typically moves a centre by 0.1 eV, or by 0.3 for an early metal's d and 0.7 for a metal's p."}, "notes": ["Our DFT code projects the states on free atoms' orbitals, made orthogonal by Löwdin's method, and our own script averages over energy, so counts and shares are approximate.", "A shell's centre is the mean energy of the middle 80% of its filled states, over all its element's atoms, and its marks are the means around their 10% and 90% points. Its count includes its share of the bonds, so a formally empty shell has one too.", "Energies are from the Fermi level, and states are counted down to −12 eV, or −17 for Hf 5d, Ge 4s and Ge 4p. A shell may have gaps between its marks, so its centre is a mean and needn't be a level. Weight in a distant band can pull a mark far out, and the centre too.", "Densities of states are of both spins, and are converged to about 5%, except beside narrow peaks and in dips. Those at the Fermi level are averaged over about 0.1 eV, so beside a steep edge they take in its tail.", "The rest of the states lies in shells that aren't named, such as most elements' outer s, or in no orbital, as between the atoms. Most metals' empty p shells aren't projected on, so their neighbours' counts and shares take in part of that weight.", "These states are calculated without spin–orbit coupling, which would split Hf 5d."], "structure": {"cell": {"a": 9.787, "b": 3.917, "c": 9.6, "beta": 117.41}, "sites": [["Hf", "4i", 0.0035, 0, 0.1744], ["Hf", "4i", 0.1865, 0, 0.606], ["Ni", "4i", 0.2844, 0, 0.1585], ["Ge", "4i", 0.349, 0, 0.9387], ["Ge", "4i", 0.471, 0, 0.6186]], "relaxed_in": "r²SCAN", "starting_structure": "a calculated one from the Alexandria database"}, "values": {"filled_shells": {"Hf 5d": {"electrons_per_atom": 3.2, "centre_eV": -2.66, "lower_mark_eV": -7.5, "upper_mark_eV": -0.6}, "Ni 3d": {"electrons_per_atom": 8.9, "centre_eV": -2.56, "lower_mark_eV": -4.0, "upper_mark_eV": -1.2}, "Ge 4s": {"electrons_per_atom": 1.3, "centre_eV": -9.76, "lower_mark_eV": -11.6, "upper_mark_eV": -5.5}, "Ge 4p": {"electrons_per_atom": 3.1, "centre_eV": -3.94, "lower_mark_eV": -7.1, "upper_mark_eV": -1.5}}, "states_at_the_fermi_level_per_eV_per_atom": 0.52, "mean_states_per_eV_per_atom_in_ranges_from_the_fermi_level": {"−1.5 to 0 eV": 0.54, "−0.3 to 0 eV": 0.32, "0 to 0.3 eV": 0.57, "0 to 1.5 eV": 0.41}, "shares_at_the_fermi_level_percent": {"Hf 5d": 65, "Ni 3d": 20, "Ge 4p": 10, "Ge 4s": 1, "the rest": 5}, "states_at_the_fermi_level_per_eV_per_atom_of_its_element": {"Hf 5d": 0.83, "Ni 3d": 0.51, "Ge 4s": 0.009, "Ge 4p": 0.13}}, "ground_state": {"method": "r²SCAN", "program": "our DFT code", "energy_above_hull_meV_per_atom": 24, "magnetic_order": "none"}, "notes_on_the_results": {"notes": ["Within 1.5 eV of the Fermi level the density of states, per eV and atom and averaged over about 0.1 eV, is highest (0.83) at −0.80 eV. Within 1.5 eV of the Fermi level it is lowest (0.28) at +0.95 eV."]}, "run_times": {"this_property": ["Our DFT code, r²SCAN single point with density of states (10 atoms, 10×10×10 k-mesh, 19×19×19 k-mesh for the density of states): 2.6 min on 16 vCPUs (AMD EPYC)."]}}